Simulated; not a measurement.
{"formula": "InB4O7", "space_group": "Pmn2_1", "property": "magnetic ground state among collinear orders", "method": {"name": "r²SCAN", "program": "dft", "known_error": "On insulators without a U in our tests, it told rightly whether a magnet has a net moment or is an antiferromagnet in 124 of 135, missed measured ordered moments by 0.4 μB on average, and gave an order to 9 of 22 that really have none. Its competing phases and elements may have used any of our builds. Put on one zero, their energies agreed within 0.13 meV per atom in nine of ten, but about one magnetic run in fifty ended in another state."}, "notes": ["The moments are spins alone, and a site's is that within a sphere whose radius is about 0.4 of its atom's shortest bond.", "A label such as O3 counts that element's sites, in the structure's order."], "caution": "Some of these results are doubtful; see the notes after them.", "values": {"magnetic_order": "antiferromagnetic", "kind_of_order_is_decided_in_this_method": true, "net_moment_μB_per_formula_unit": 0.0, "site_moments_μB": {"In": [0.18, -0.18], "O3": [0.05, -0.05]}, "list_of_orders": [{"order": "the ground state's order (spins opposed in none of the In–In pairs at 4.22 Å, all at 4.43 Å and all at 5.97 Å)", "energy_meV_per_magnetic_atom": -26}, {"order": "spins opposed in none of the In–In pairs at 4.22 Å, all at 4.43 Å and half at 5.97 Å", "energy_meV_per_magnetic_atom": -24}, {"order": "spins opposed in none of the In–In pairs at 4.22 Å, all at 4.43 Å and none at 5.97 Å", "energy_meV_per_magnetic_atom": -22}, {"order": "spins opposed in all of the In–In pairs at 4.22 Å, none at 4.43 Å and half at 5.97 Å", "energy_meV_per_magnetic_atom": -20}, {"order": "parallel spins", "energy_meV_per_magnetic_atom": 0}]}, "structure": {"cell": {"a": 10.82, "b": 4.431, "c": 4.216}, "sites": [["In", "2a", 0, 0.1582, 0], ["B", "4b", 0.122, 0.6712, 0.4372], ["B", "4b", 0.2487, 0.825, 0.9085], ["O", "2a", 0, 0.767, 0.3272], ["O", "4b", 0.1364, 0.7303, 0.7692], ["O", "4b", 0.1426, 0.357, 0.3552], ["O", "4b", 0.2199, 0.8688, 0.2636]], "relaxed_in": "r²SCAN", "starting_structure": "a calculated one from the Alexandria database"}, "ground_state": {"method": "r²SCAN", "program": "dft", "energy_above_hull_meV_per_atom": 76}, "notes_on_the_results": {"notes": ["By their coarse meshes of k-points, the list's energies can be several meV off.", "Spins are parallel out to 4.22 Å, and opposed in all of the In–In pairs at 4.43 Å and in all at 5.97 Å. The spins form (010) layers 1.4 to 3.0 Å apart, two up and two down.", "This is the lowest state found from nine collinear starts. The list's distances and energies, per In, are from rougher runs with fewer k-points, on the structure relaxed from parallel spins. With the full k-points, and relaxed only where that promised a gain, this state lies 26 meV per In below parallel spins. Relaxing this order promised next to no gain, so its structure is the one to which the parallel start relaxed. The list leaves out further states, from −7.4 up.", "Where a spin is spread over several atoms, as here, the gap in r²SCAN was typically about half of HSE06's in our tests."]}}